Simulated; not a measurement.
{"formula": "SrTiO3", "space_group": "Pm-3m", "property": "a dopant's or impurity's charge states, levels and formation energy", "of": {"defect": "K on Sr's site"}, "series": ["Guests on Sr's site in SrTiO3 (Pm-3m)", "K on Sr's site in different crystals"], "results": {"r²SCAN": {"method": {"name": "r²SCAN supercell at one k-point, searched from several starting structures in PBEsol, corrected for its size, and set against HSE06's band edges", "program": "VASP 6.6.1 for the supercells and the alignment of the band edges, and our DFT code for the host's permittivities, gap in HSE06 and competing phases, with our own scripts for the search, the relaxations and the size correction", "known_error": "As it's run here, 23 levels of single acceptors were 0.20 eV from measured ones on average, or 48% of their mean depth, and mostly too deep. It gave no value for 1 more, which may be the harder ones. The tests of the method as it's run here weren't blind: the calculation, and our rules for which values count, were refined after results on those cases had been seen, though nothing was fitted to them. With earlier builds and no larger supercell, a blind test missed our pass mark on 15 acceptors, whose depths were 0.20 eV from measured ones on average (75% of the mean depth), and mostly too large. Formation energies were checked only for 8 interstitial 3d metals in Si, and were 0.43 eV (16%) from measured ones on average, and mostly too low.", "formation_energies": "They are VASP's, all raised by 0.04 eV, which is our DFT code's difference from it on single points at a charge of −1, each with its own elements. That is because VASP's PAW files here are lighter. At a charge of +1 the shifted energy still lies about 0.12 eV above our DFT code's."}, "values": {"host_band_gap_in_HSE06_eV": 3.33, "stable_charges": [-1], "further_charges_may_be_stable": true, "transition_levels": [], "formation_energy_with_fermi_level_at_valence_band_top_eV": {"-1": 1.76}, "formation_energy_with_fermi_level_in_mid_gap_eV": 0.1, "growth_for_these_energies": {"favours_the_defect": "most", "chemical_potentials_from_elements_at_0_K_eV": {"K": -2.27, "Sr": -5.83}, "in_equilibrium_with": ["O₂ gas at 1000 K and 1 bar", "solid K₂TiO₃ from the Materials Project", "solid K₂Ti₃O₇ (structure by analogy)"]}}, "bader_charges": {"method": "Bader's partition of r²SCAN's density in our DFT code, on VASP's structures and spins, in units of e. They are usually much smaller than formal charges.", "by_the_cell's_charge": {"+1": {"guest": 0.83, "atom_that_it_replaces": 1.63, "nearest_neighbours": [{"element": "O", "count": 12, "mean_charge": -1.24, "in_the_perfect_crystal": -1.32}]}, "−1": {"guest": 0.82, "atom_that_it_replaces": 1.63, "nearest_neighbours": [{"element": "Ti", "count": 8, "mean_charge": 2.33, "in_the_perfect_crystal": 2.34}, {"element": "O", "count": 12, "mean_charge": -1.31, "in_the_perfect_crystal": -1.32}]}}}, "second_code": {"method": "Our DFT code repeated the stable states in r²SCAN as single points on VASP's structures and spins, with its own PAW files and its own energies of the elements. It then searched each for a lower electronic state, with the spin free and the atoms held. The structures, the band edges, any change in a larger supercell and any hydrogen-like estimate are taken from the first calculation, so those aren't checked.", "formation_energy_from_the_elements_in_mid_gap": {"VASP_eV": 3.63, "dft_eV": 3.67, "difference_as_percent": 1.0}, "search_by_charge": {"+1": "It found no state more than 0.05 eV lower.", "−1": "It found no state more than 0.05 eV lower."}}}, "HSE06": {"method": {"name": "HSE06 supercell at one k-point, with the atoms relaxed from where r²SCAN left them after a search in PBEsol, and corrected for its size", "program": "Our DFT code, after the semilocal runs in VASP 6.6.1, with our own scripts for the search, the relaxations and the size correction", "known_error": "As it's run here, 22 levels of single acceptors were 0.12 eV from measured ones on average, or 29% of their mean depth. It gave no value for 2 more, which may be the harder ones. The tests of the method as it's run here weren't blind: the calculation, and our rules for which values count, were refined after results on those cases had been seen, though nothing was fitted to them."}, "values": {"host_band_gap_eV": 3.33, "stable_charges": null, "transition_levels": [{"charges": "+1/-1", "above_valence_band_eV": null, "below_conduction_band_eV": null}]}}, "DD-RSH-CAM": {"method": {"name": "DD-RSH-CAM supercell at one k-point, with the atoms relaxed from where r²SCAN left them after a search in PBEsol, and corrected for its size", "program": "Our DFT code, after the semilocal runs in VASP 6.6.1, with our own scripts for the search, the relaxations and the size correction", "known_error": "As it's run here, 20 levels of single acceptors were 0.53 eV from measured ones on average, or 122% of their mean depth, and mostly too deep. We count that as a miss. It gave no value for 4 more, which may be the harder ones. The tests of the method as it's run here weren't blind: the calculation, and our rules for which values count, were refined after results on those cases had been seen, though nothing was fitted to them."}, "values": {"host_band_gap_eV": 4.27, "stable_charges": null, "transition_levels": [{"charges": "+1/-1", "above_valence_band_eV": null, "below_conduction_band_eV": null}]}}}, "agreement": "This defect has settled charges or levels only in r²SCAN, so no other functional confirms them.", "formation_energy_from_the_elements_in_mid_gap": {"about": "The guest comes from its element at 0 K, and any atom that it replaces returns to its own, so no compound limits their chemical potentials. The Fermi level is in the middle of HSE06's gap, and each method has its own lowest charge there. The elements have r²SCAN's structures and magnetic orders in each method, but for weak moments and moves worth under 0.05 eV, and any change that r²SCAN found in a larger supercell is added in each. Unless it's noted otherwise, the r²SCAN and rev-vdW-DF2 values are VASP's, shifted by our DFT code's difference from it on single points in r²SCAN. The HSE06 value comes from the same code and supercells as its levels, with no dispersion forces. The rev-vdW-DF2 value comes from single points in VASP on r²SCAN's structures and spins, at each charge within 0.5 eV of the lowest in r²SCAN. HSE06's and rev-vdW-DF2's formation energies haven't been checked against measurements.", "r²SCAN": {"program": "VASP, shifted towards our DFT code", "charge": -1, "energy_eV": 3.67}, "HSE06": {"program": "our DFT code", "charge": -1, "energy_eV": 3.74, "by_charge_with_fermi_level_at_valence_band_top_eV": {"−1": 5.4}}, "rev-vdW-DF2": {"program": "VASP, shifted towards our DFT code", "charge": -1, "energy_eV": 3.48}, "agreement": {"on_the_sign": "they agree", "spread_eV": 0.26, "spread_as_percent_of_the_mean_size": 7}}, "explaining_quantities": {"about": "These are for the first supercell, and the charges that came out stable, except those whose energy is only an estimate. Each functional relaxes from the last one's structure, and stops once it's predicted to gain under 8 meV more (16 in r²SCAN, after its first step), so distances may be a few hundredths of an Å off its own minimum, or still the last one's. One k-point can split bonds that should be equal, by as much as 6% for a soft centre in a narrow gap, and so a splitting of that size doesn't show a real distortion. A guest's move off its site may be false too. Orbitals are Kohn–Sham ones at the supercell's one k-point, which misses the band edges, and count from that functional's own valence-band top with no correction for the cell's charge, so they aren't transition levels. The nearest atoms needn't all be bonded.", "host_band_edges_on_r²SCAN's_structure_with_the_mean_potentials_aligned": {"r²SCAN": {"valence_band_top_eV": 0.0, "conduction_band_bottom_eV": 2.24}, "HSE06": {"valence_band_top_eV": -0.7, "conduction_band_bottom_eV": 2.63}}, "r²SCAN": {"moments_and_shares": "within VASP's atomic spheres", "nearest_atoms_of_the_replaced_atom_Å": {"O": [2.76, 2.76, 2.76, 2.76, 2.76, 2.76, 2.76, 2.76, 2.76, 2.76, 2.76, 2.76]}, "by_charge": {"+1": {"is_settled": false, "no_atom_moved_in_this_functional": true, "nearest_atoms_Å": {"O": [2.72, 2.76, 2.78, 2.78, 2.78, 2.79, 2.79, 2.85, 2.85, 2.86, 2.97, 3.24]}, "guest_off_its_site_Å": 0.01, "largest_move_of_a_host_atom_Å": 0.68, "the_cell's_moment_μB": 0, "highest_filled_orbital": {"eV": -0.24, "percent_on_the_guest": 0}, "lowest_empty_orbital": {"eV": 2.53, "percent_on_the_guest": 0}}, "-1": {"no_atom_moved_in_this_functional": true, "nearest_atoms_Å": {"O": [2.81, 2.81, 2.81, 2.81, 2.81, 2.82, 2.82, 2.82, 2.82, 2.82, 2.82, 2.83]}, "guest_off_its_site_Å": 0.0, "largest_move_of_a_host_atom_Å": 0.06, "the_cell's_moment_μB": 0, "highest_filled_orbital": {"eV": -0.16, "percent_on_the_guest": 0}, "lowest_empty_orbital": {"eV": 2.62, "percent_on_the_guest": 0}}}}, "HSE06": {"moments_and_shares": "Hirshfeld's and Voronoi's, in our DFT code", "nearest_atoms_of_the_replaced_atom_Å": {"O": [2.76, 2.76, 2.76, 2.76, 2.76, 2.76, 2.76, 2.76, 2.76, 2.76, 2.76, 2.76]}, "by_charge": {"+1": {"is_settled": false, "nearest_atoms_Å": {"O": [2.73, 2.77, 2.78, 2.78, 2.79, 2.8, 2.8, 2.83, 2.84, 2.87, 2.97, 3.22]}, "guest_off_its_site_Å": 0.02, "largest_move_of_a_host_atom_Å": 0.69, "the_cell's_moment_μB": 0, "highest_filled_orbital": {"eV": -0.25, "percent_on_the_guest": 0}, "lowest_empty_orbital": {"eV": 3.73, "percent_on_the_guest": 0}}, "-1": {"is_settled": false, "no_atom_moved_in_this_functional": true, "nearest_atoms_Å": {"O": [2.81, 2.81, 2.81, 2.81, 2.81, 2.82, 2.82, 2.82, 2.82, 2.82, 2.82, 2.83]}, "guest_off_its_site_Å": 0.0, "largest_move_of_a_host_atom_Å": 0.06, "the_cell's_moment_μB": 0, "highest_filled_orbital": {"eV": -0.17, "percent_on_the_guest": 0}, "lowest_empty_orbital": {"eV": 3.74, "percent_on_the_guest": 0}}}}, "DD-RSH-CAM": {"moments_and_shares": "Hirshfeld's and Voronoi's, in our DFT code", "nearest_atoms_of_the_replaced_atom_Å": {"O": [2.76, 2.76, 2.76, 2.76, 2.76, 2.76, 2.76, 2.76, 2.76, 2.76, 2.76, 2.76]}, "by_charge": {"+1": {"is_settled": false, "nearest_atoms_Å": {"O": [2.74, 2.77, 2.78, 2.78, 2.8, 2.8, 2.81, 2.83, 2.84, 2.86, 2.96, 3.22]}, "guest_off_its_site_Å": 0.02, "largest_move_of_a_host_atom_Å": 0.7, "the_cell's_moment_μB": 0, "highest_filled_orbital": {"eV": -0.26, "percent_on_the_guest": 0}, "lowest_empty_orbital": {"eV": 4.66, "percent_on_the_guest": 0}}, "-1": {"is_settled": false, "no_atom_moved_in_this_functional": true, "nearest_atoms_Å": {"O": [2.81, 2.81, 2.81, 2.81, 2.81, 2.82, 2.82, 2.82, 2.82, 2.82, 2.82, 2.83]}, "guest_off_its_site_Å": 0.0, "largest_move_of_a_host_atom_Å": 0.06, "the_cell's_moment_μB": 0, "highest_filled_orbital": {"eV": -0.18, "percent_on_the_guest": 0}, "lowest_empty_orbital": {"eV": 4.69, "percent_on_the_guest": 0}}}}}, "structure": {"host": {"relaxed_in": "r²SCAN", "relaxed_by": "our DFT code", "cell": {"a": 3.907}, "sites": [["Sr", "1a", 0, 0, 0], ["Ti", "1b", 0.5, 0.5, 0.5], ["O", "3c", 0, 0.5, 0.5]], "starting_structure": "a measured one from the Crystallography Open Database"}, "defect_in_r²SCAN": {"supercell_vectors_Å": [[3.907, 7.813, 3.907], [3.907, 3.907, -7.813], [-3.907, 7.813, -3.907]], "the_16_nearest_atoms_from_the_guest_by_charge_Å": {"+1, not settled": [["O", -1.85, 0.04, 1.99], ["O", -1.92, -0.03, -1.98], ["O", -1.93, 2.0, 0.04], ["O", 1.93, -0.04, -2.0], ["O", 1.94, -0.02, 2.0], ["O", 1.95, -2.0, 0.0], ["O", 0.01, 1.99, -1.96], ["O", 2.1, 1.92, 0.01], ["O", 0.01, -2.02, 2.0], ["O", -1.99, -2.06, -0.01], ["O", -0.08, -2.23, -1.96], ["O", 0.3, 2.56, 1.96], ["Ti", 1.82, -1.99, -1.95], ["Ti", 1.94, 1.91, -1.93], ["Ti", -2.02, -1.83, -1.92], ["Ti", -1.91, -1.92, 1.96]], "-1": [["O", 1.99, -1.98, 0.0], ["O", 0.0, 1.99, -1.98], ["O", 0.01, -1.98, 1.99], ["O", -1.98, -1.99, 0.0], ["O", 0.01, -1.99, -1.99], ["O", 0.0, 1.99, 1.99], ["O", -1.99, 0.0, -1.99], ["O", -1.99, 1.99, 0.0], ["O", -1.99, 0.0, 2.0], ["O", 2.0, 0.0, -1.99], ["O", 2.0, 1.99, 0.0], ["O", 2.0, 0.01, 2.0], ["Ti", 1.94, 1.94, 1.94], ["Ti", -1.94, 1.94, -1.95], ["Ti", -1.95, -1.93, 1.95], ["Ti", 1.94, -1.96, 1.94]]}}}, "notes": {"on all the methods": ["The perfect crystal gains by a distortion that a defect or a carrier set off in the larger supercell, so it is probably unstable at 0 K. These numbers count from the undistorted form, and a state whose cell has taken up that distortion comes out too low.", "Charges from +1 to −1 were calculated, in a supercell of 60 atoms whose images lie 9.6 Å apart. There, at one mean-value k-point, away from Γ, VASP relaxed 29 defect structures with PBEsol, and then, with r²SCAN, the best at each charge that the defect held. A relaxation stops, often at its first step in the second functional, once it is predicted to gain under 4 meV more in the first or 8 meV in the second (16 after its first step), and that gain is counted. One that runs out of steps may have up to 50 meV left. The size correction (after Kumagai and Oba) uses a static permittivity taken as over 200. In our DFT code's perturbation theory with r²SCAN a polar vibration is imaginary, at 91i cm⁻¹, so the crystal has no static permittivity of its own, and that vibration is taken as real and very soft. Of the structures in PBEsol, 16 began from random distortions, at charges of +1 and −1, and twelve of these came to no usable end. Where PBEsol left other forms near the best there, the lowest few were relaxed in r²SCAN too. Last, at +1, two in PBEsol began with two of the host's O atoms joined, which led to a lower state at a charge of +1. That stage, with its finds carried to nearby charges, lowered the first supercell's own state by 0.22 eV at +1.", "With r²SCAN, VASP also ran the states that are stable or nearly so in a larger supercell, of 130 atoms whose images lie 12.4 Å apart, but at a charge of +1, a distortion arises there by which the perfect crystal itself gains 0.06 eV. In that cell the formation energy differs from the first cell's by roughly 0.0 eV at a charge of −1 and −0.2 eV at a charge of +1. That includes the effect of the cell's size, and where a state distorts the crystal, it is counted from the perfect crystal with that distortion. All these states keep the first cell's energies, which are less sure than usual, and the undistorted crystal is probably unstable at 0 K.", "This K has no valence electron left to give once the defect's charge is −1, so at +1 the further holes are on the host's atoms.", "Only the nearest neighbours are listed, so longer bonds may be left out.", "Every value leaves out spin–orbit coupling, which in r²SCAN narrows the host's gap by 0.02 eV (1%).", "The host was relaxed with its symmetry kept. On a coarser k-mesh that both codes took, VASP's gap with the supercell's PAW files differs from our DFT code's in HSE06 by −0.077 eV (−2.3%), and in DD-RSH-CAM by −0.089 eV (−2.1%). The conduction-band bottom is set by our DFT code's gap, so depths below it from VASP's cells would change by as much against VASP's own.", "DD-RSH-CAM's share of exact exchange comes from the electronic permittivity in r²SCAN, and wasn't made self-consistent. Fitted to the screening in the random-phase approximation on r²SCAN's bands, its inverse range is 1.43 Å⁻¹.", "The search can still miss a lower structure. In 91 settled defects of a random sample, twelve further random starting structures at each charge that they held lowered the least energy at some Fermi level by over 0.1 eV in 11, in r²SCAN's first supercell. The median of those falls was 0.4 eV (17% of the gap), and the largest 1.9 eV. Counting unstable charges too, 27 of 424 states fell by over 0.1 eV. This record's values include no such further random structures.", "At a charge of +1, the search's last stage replaced its earlier state, for a gain of under 0.5 eV. That earlier state could still be the lower in a larger supercell or a hybrid.", "To scale any error here, 0.1 eV is 3% of this crystal's gap in HSE06. The tests and other runs of ours that the methods' notes cite mostly used earlier builds of the programs."], "on r²SCAN": ["Aligned by the mean electrostatic potential, HSE06's valence-band top lies 0.70 eV below r²SCAN's, and its conduction-band bottom 0.39 eV above r²SCAN's, whose gap is 2.24 eV with the supercell's settings. Unless it is said below, a deep level stays put while those edges move, so its depth changes by that edge's shift.", "At a charge of −1, it has 12 O at 2.82 Å and 8 Ti at 3.37 Å, where Sr had 12 O at 2.76 Å and 8 Ti at 3.38 Å. At a charge of +1, it has 12 O at 2.72 to 3.24 Å, where Sr had 12 O at 2.76 Å, and two O have formed a bond of 1.53 Å.", "These further numbers aren't settled. The distortion that traps the hole costs 0.65 eV, so that its light would peak at 2.55 eV.", "At a charge of +1, but for the move of the valence-band top to HSE06's, holes are bound hardly more deeply than in the perfect crystal, if at all, and may lie on the host. So that charge isn't counted. Whether a charge more positive than −1 is stable isn't known, since that turns on an energy that this method can't give.", "These numbers aren't settled, and are only for information. With the Fermi level at the valence-band top, the formation energy came out at 1.29 eV at a charge of +1 and 1.63 eV at 0. Counted from the valence-band top, the runs put the level (+1/−1) at 0.24 eV.", "O₂ is taken as no richer than at 1000 K and 1 bar, and all else is at 0 K. With the Fermi level less than 1.57 eV below the conduction-band bottom its energy is below zero, so it would form until it had pushed the Fermi level back.", "In such a compound of Ti, HSE06's gap may be too wide as well as too narrow, and the levels' depths err with it. The edges' error also passes into the formation energies of charged states, and of those with a shallow or localised carrier.", "The chemical potentials rest on energies at 0 K in r²SCAN, by our DFT code, of the elements, the host and any competing phases, each relaxed within its symmetry and searched for lower magnetic states in small cells. Those phases were picked from lists of known and predicted crystals by earlier calculations and learned potentials' estimates, so one may have been missed. Unmeasured cells that seem to be only the host with a little of the guest weren't counted.", "The potentials depend on a compound of which our lists have no measured structure. If it isn't really so stable, the defect would usually cost less.", "Between the charges +1 and −1 this K's Bader charge changes by only 0.01 e, so the carriers that make that difference probably lie mostly on the host's atoms."], "on HSE06": ["Our DFT code then relaxed the perfect cell and three of the defect's structures in HSE06, on the same lattice. The perfect cell's atoms hardly moved. The valence-band top is the perfect cell's highest level, moved by HSE06's step from its k-point to the true top, and the gap of 3.3 eV is HSE06's by our DFT code.", "The study in r²SCAN has these doubts. At a charge of +1, but for the move of the valence-band top to HSE06's, holes are bound hardly more deeply than in the perfect crystal, if at all, and may lie on the host. So that charge isn't counted. Whether a charge more positive than −1 is stable isn't known, since that turns on an energy that this method can't give. The hybrid started only from its structures, so a level beside a charge of +1 isn't settled here either.", "At each structure's end our DFT code searched for a lower electronic state, with the net spin free. The atoms were held in that search, so it can miss a state that is lower only once they have moved. For the states that count it found none more than 0.03 eV lower.", "As the Fermi level rises through the gap, the defect's charge seems to go from +1 to −1. (+1/−1) isn't settled, and came out 0.42 eV above the valence-band top and 2.91 eV below the conduction-band bottom. It takes more than one electron at once (negative U), and there the charge 0 lies 0.27 eV higher.", "Counting from the valence-band top, the study from r²SCAN's energies, in the same gap, has (+1/−1) at 0.24 eV. Not all of that study's levels are settled.", "At a charge of −1, it has 12 O at 2.82 Å and 8 Ti at 3.37 Å, where Sr had 12 O at 2.76 Å and 8 Ti at 3.38 Å. At a charge of +1, it has 12 O at 2.73 to 3.22 Å and 2 Ti at 3.33 Å, where Sr had 12 O at 2.76 Å and 2 Ti at 3.38 Å, and two O have formed a bond of 1.47 Å.", "The defect's own relaxation in HSE06 gained 0.08 eV at +1, 0.08 eV at 0 and 0.00 eV at −1.", "In such a compound of Ti, HSE06's gap may be too wide as well as too narrow, and the levels' depths err with it."], "on DD-RSH-CAM": ["Our DFT code then relaxed the perfect cell and three of the defect's structures in DD-RSH-CAM, on the same lattice. The perfect cell's atoms hardly moved. The valence-band top is the perfect cell's highest level, moved by DD-RSH-CAM's step from its k-point to the true top, and the gap of 4.3 eV is DD-RSH-CAM's by our DFT code. DD-RSH-CAM's share of exact exchange falls from 100% at short range to 18% at long range, which is the inverse of the crystal's electronic permittivity, and is half way between at 0.3 Å. Where a band edge is made of d levels whose shell isn't full, DD-RSH-CAM's gap can be far too wide: by 1 to 3 eV in the monoxides from MnO to NiO (Liu et al., 2020, J. Phys.: Condens. Matter 32, 015502). In our tests it is 0.7 eV too wide in TiO₂, whose shell is empty, and in LiCoO₂, whose cobalt has no moment, it is 6.5 eV where HSE06 gives 4.2.", "The study in r²SCAN has these doubts. At a charge of +1, but for the move of the valence-band top to HSE06's, holes are bound hardly more deeply than in the perfect crystal, if at all, and may lie on the host. So that charge isn't counted. Whether a charge more positive than −1 is stable isn't known, since that turns on an energy that this method can't give. The hybrid started only from its structures, so a level beside a charge of +1 isn't settled here either.", "At each structure's end our DFT code searched for a lower electronic state, with the net spin free. The atoms were held in that search, so it can miss a state that is lower only once they have moved. For the states that count it found none more than 0.03 eV lower.", "As the Fermi level rises through the gap, the defect's charge seems to go from +1 to −1. (+1/−1) isn't settled, and came out 0.94 eV above the valence-band top and 3.32 eV below the conduction-band bottom. It takes more than one electron at once (negative U), and there the charge 0 lies 0.11 eV higher.", "Counting from the valence-band top, the study from r²SCAN's energies, in HSE06's gap of 3.3 eV, has (+1/−1) at 0.24 eV. That puts (+1/−1) 3.09 eV below HSE06's conduction-band bottom. Not all of that study's levels are settled.", "At a charge of −1, it has 12 O at 2.82 Å and 8 Ti at 3.37 Å, where Sr had 12 O at 2.76 Å and 8 Ti at 3.38 Å. At a charge of +1, it has 12 O at 2.74 to 3.22 Å and 4 Ti at 3.31 to 3.34 Å, where Sr had 12 O at 2.76 Å and 4 Ti at 3.38 Å, and 2 O atoms have moved 0.6 to 0.7 Å off their sites, and two O have formed a bond of 1.46 Å.", "The defect's own relaxation in DD-RSH-CAM gained 0.14 eV at +1, 0.19 eV at 0 and 0.00 eV at −1.", "The following capture's numbers are only for information, and aren't settled, since one of its two states isn't counted as stable. At a charge of 0 the defect can capture an electron from the conduction-band bottom, which frees 3.44 eV. The atoms then move, by 2.4 amu^½ Å in mass-weighted distance, and give 1.34 eV to phonons, so the emission peaks at 2.10 eV. Of that relaxation, 0.34 eV is the correction for the cell's size, mostly for the ions' polarisation beyond it. The motion and its forces are only those within the cell. By the forces that set off that motion, the phonons' mean energy is 61 meV, and so the Huang–Rhys factor is 22. That makes the band 0.67 eV wide at half its height in the cold, and 0.74 eV at 300 K. The two states' parabolas cross 0.82 eV up, which is the classical barrier to capture without light. Any error in DD-RSH-CAM's gap passes into these energies. This capture is at the level (0/−1), 0.83 eV above the valence-band top and 3.44 eV below the conduction-band bottom. That isn't among the levels above, since the state at a charge of 0 misses being stable by 0.11 eV where it comes nearest. In that state, with one unpaired electron and 75% of the atoms' spin on one O, it has 12 O at 2.76 to 2.86 Å and 5 Ti at 3.31 to 3.36 Å, where Sr had 12 O at 2.76 Å and 5 Ti at 3.38 Å."]}, "run_times": ["HSE06 single point, with a search for lower states, in our DFT code (60 atoms): 207 s on 8 vCPUs (AMD EPYC).", "HSE06 relaxation, with a search for lower states, in our DFT code, 4 runs (60 atoms): 83 to 715 s each on 8 vCPUs (AMD EPYC, Intel Xeon).", "HSE06 band edges of the host in our DFT code (5 atoms): 6 s on 16 vCPUs (AMD EPYC).", "DD-RSH-CAM single point, with a search for lower states, in our DFT code, 2 runs (60 atoms): 144 to 386 s each on 8 vCPUs (AMD EPYC).", "DD-RSH-CAM relaxation, with a search for lower states, in our DFT code, 4 runs (60 atoms): 120 to 1,750 s each on 8 vCPUs (AMD EPYC, Intel Xeon).", "DD-RSH-CAM band edges of the host in our DFT code (5 atoms): 7 s on 16 vCPUs (AMD EPYC).", "HSE06 single point of a reference in our DFT code, 2 runs (1 atoms): 16 to 17 s each on 8 vCPUs (AMD EPYC).", "r²SCAN single point, with a search for lower states, in our DFT code, 3 runs (60 atoms): 37 to 88 s each on 8 vCPUs (AMD EPYC).", "r²SCAN single point of a reference in our DFT code, 2 runs (1 atoms): 3 to 4 s each on 8 vCPUs (AMD EPYC)."]}